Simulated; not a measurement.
{"formula": "Sr6Pd2N", "space_group": "P2_1/c", "property": "orbital make-up of the electronic states", "method": {"name": "r²SCAN, with Löwdin's projections of the states", "program": "our DFT code", "known_error": "In our tests on 61 crystals, our DFT code and VASP agreed within 0.05 eV on a centre and 1 point on a share nine times in ten, but another choice of orbitals often changes a share by 10 to 60% of itself, and typically moves a centre by 0.1 eV, or by 0.3 for an early metal's d and 0.7 for a metal's p."}, "notes": ["Our DFT code projects the states on free atoms' orbitals, made orthogonal by Löwdin's method, and our own script averages over energy, so counts and shares are approximate.", "A shell's centre is the mean energy of the middle 80% of its filled states, over all its element's atoms, and its marks are the means around their 10% and 90% points. Its count includes its share of the bonds, so a formally empty shell has one too.", "What a shell has below the lowest energy that is counted, as in the 2s bands of N, O and F, is left out, so its count can be short.", "Energies are from the Fermi level, and states are counted down to −12 eV. A shell may have gaps between its marks, so its centre is a mean and needn't be a level. Weight in a distant band can pull a mark far out, and the centre too.", "Densities of states are of both spins, and are converged to about 5%, except beside narrow peaks and in dips. Those at the Fermi level are averaged over about 0.1 eV, so beside a steep edge they take in its tail.", "The rest of the states lies in shells that aren't named, such as most elements' outer s, or in no orbital, as between the atoms. Most metals' empty p shells aren't projected on, so their neighbours' counts and shares take in part of that weight.", "The empty d shell of Sr is projected on for the shares, and not for the counts.", "The d shell of Sr is wide enough to take in part of the neighbours' states, so its weight at the Fermi level can be too high."], "caution": "The crystal's structure or ground state is in some doubt; see the notes after the results.", "structure": {"cell": {"a": 7.153, "b": 8.009, "c": 12.401, "beta": 124.46}, "sites": [["Sr", "4e", 0.1147, 0.0385, 0.2364], ["Sr", "4e", 0.2122, 0.7074, 0.0601], ["Sr", "4e", 0.3615, 0.156, 0.061], ["Pd", "4e", 0.2885, 0.1045, 0.751], ["N", "2a", 0, 0, 0]], "relaxed_in": "r²SCAN", "starting_structure": "a calculated one from the Alexandria database"}, "values": {"filled_shells": {"Pd 4d": {"electrons_per_atom": 9.7, "centre_eV": -2.61, "lower_mark_eV": -2.8, "upper_mark_eV": -2.4}, "N 2p": {"electrons_per_atom": 4.9, "centre_eV": -2.06, "lower_mark_eV": -2.7, "upper_mark_eV": -1.2}}, "states_at_the_fermi_level_per_eV_per_atom": 0.48, "mean_states_per_eV_per_atom_in_ranges_from_the_fermi_level": {"−1.5 to 0 eV": 0.37, "−0.3 to 0 eV": 0.56, "0 to 0.3 eV": 0.43, "0 to 1.5 eV": 0.73}, "shares_at_the_fermi_level_percent": {"Sr 4d": 60, "N 2p": 6, "Pd 4d": 3, "the rest": 31}, "states_at_the_fermi_level_per_eV_per_atom_of_its_element": {"Sr 4d": 0.43, "Pd 4d": 0.061, "N 2p": 0.26}}, "ground_state": {"method": "r²SCAN", "program": "our DFT code", "energy_above_hull_meV_per_atom": 29, "magnetic_order": "ferromagnetic", "kind_of_order_is_decided_in_this_method": false}, "notes_on_the_results": {"notes": ["Within 1.5 eV of the Fermi level the density of states, per eV and atom and averaged over about 0.1 eV, is highest (1.04) at +1.25 eV. Within 1.5 eV of the Fermi level it is lowest (0.025) at the lower end of that range.", "The remaining notes are on the crystal's structure and ground state.", "The magnetic order is undecided, since no order with opposed spins was tried. DFT often gives a metal weak moments that the real one lacks, so this one's may not be real."]}, "run_times": {"this_property": ["Our DFT code, r²SCAN single point with density of states, 4 runs (18 atoms, 100 k-points, 504-point k-mesh for the density of states, spin-polarised): 3.5 to 9.1 min each on 16 vCPUs, summing to 22 min.", "Of these, the runs added for the analysis of the shells (methods run: r²SCAN) used 3.4 vCPU-hours.", "Of these, the runs added for the analysis of the Fermi level (methods run: r²SCAN) used 2.6 vCPU-hours.", "A calculation may also rest on runs that weren't added for it."]}}